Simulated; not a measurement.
{"formula": "SrMg2Cu2Sn2", "space_group": "R-3m", "property": "plasma frequency and Fermi velocity", "method": {"name": "r²SCAN", "program": "The DFT code and BoltzTraP2 26.3.1", "known_error": "In our tests on 28 metals, its plasma frequencies missed the measured ones by 13% in the median and were mostly too high, most of all in the magnets Fe and FeSn, at 1.7 and 2.6 times the measured."}, "notes": ["BoltzTraP2 interpolated the bands from 144 irreducible k-points. The sums over the Fermi surface are at 300 K, without spin–orbit coupling. The plasma frequency is Drude's, unscreened. All electrons are taken to have one mean free path λ, which isn't calculated. Correlations that make electrons heavier are left out."], "values": {"plasma_frequency_eV": 3.96, "rms_fermi_velocity_1e5_m_per_s": 7.67, "resistivity_times_mean_free_path_1e-16_ohm_m2": 24.6, "lowest_plasma_frequency_eV": 3.12, "highest_plasma_frequency_eV": 4.32, "resistivity_times_mean_free_path_along_best_axis_1e-16_ohm_m2": 20.9, "resistivity_times_mean_free_path_along_worst_axis_1e-16_ohm_m2": 37.5}, "structure": {"cell": {"a": 4.516, "c": 26.689}, "sites": [["Sr", "3a", 0, 0, 0], ["Mg", "6c", 0, 0, 0.1365], ["Cu", "6c", 0, 0, 0.4335], ["Sn", "6c", 0, 0, 0.2501]], "relaxed_in": "r²SCAN", "starting_structure": "a calculated one from the Alexandria database"}, "ground_state": {"method": "r²SCAN", "program": "dft", "energy_above_hull_meV_per_atom": 42, "magnetic_order": "none"}, "notes_on_the_results": {"notes": ["The plasma frequency is 4.32 eV in the ab plane and 3.12 along c, with a root mean square of 3.96. On their own k-mesh, these sums have 0.23 states per eV and atom at the Fermi level.", "The resistivity times λ is 20.9 × 10⁻¹⁶ Ω m² in the ab plane and 37.5 along c, with a harmonic mean of 24.6."]}, "run_times": {"this_property": ["r²SCAN single point with band energies, 2 runs (7 atoms, 338 k-points): 15 s (bands at 58 k-points) and 22 s (bands at 144 k-points) on 4 vCPUs (AMD EPYC).", "r²SCAN single point with band energies (7 atoms, 338 k-points, bands at 320 k-points): 13 s on 16 vCPUs (AMD EPYC).", "BoltzTraP2, band interpolation and Boltzmann transport, 2 runs (7 atoms, 5 bands): 9 s (58 irreducible k-points) and 9 s (144 irreducible k-points) on 4 vCPUs (AMD EPYC).", "Together these used 7.1 vCPU-minutes."]}}